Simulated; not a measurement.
{"formula": "DyNi2Si2", "space_group": "I4/mmm", "property": "orbital make-up of the electronic states", "method": {"name": "r²SCAN, with Löwdin's projections of the states", "program": "our DFT code", "known_error": "In our tests on 61 crystals, our DFT code and VASP agreed within 0.05 eV on a centre and 1 point on a share nine times in ten, but another choice of orbitals often changes a share by 10 to 60% of itself, and typically moves a centre by 0.1 eV, or by 0.3 for an early metal's d and 0.7 for a metal's p."}, "notes": ["Our DFT code projects the states on free atoms' orbitals, made orthogonal by Löwdin's method, and our own script averages over energy, so counts and shares are approximate.", "A shell's centre is the mean energy of the middle 80% of its filled states, over all its element's atoms, and its marks are the means around their 10% and 90% points. Its count includes its share of the bonds, so a formally empty shell has one too.", "Energies are from the Fermi level, and states are counted down to −12 eV, or −17 for Dy 5d and Si 3p. A shell may have gaps between its marks, so its centre is a mean and needn't be a level. Weight in a distant band can pull a mark far out, and the centre too.", "Densities of states are of both spins, and are converged to about 5%, except beside narrow peaks and in dips. Those at the Fermi level are averaged over about 0.1 eV, so beside a steep edge they take in its tail.", "The rest of the states lies in shells that aren't named, such as most elements' outer s, or in no orbital, as between the atoms. Most metals' empty p shells aren't projected on, so their neighbours' counts and shares take in part of that weight.", "The d shell of Dy is wide enough to take in part of the neighbours' states, so its weight in the filled states and at the Fermi level can be too high.", "The remaining notes are on the crystal's structure and ground state.", "Dy is calculated as trivalent, with its 4f electrons held in the core, so their moment and levels are left out. Its PAW file is pslibrary's, regenerated with an added f projector that was set by agreement with VASP."], "values": {"filled_shells": {"Dy 5d": {"electrons_per_atom": 2.3, "centre_eV": -2.97, "lower_mark_eV": -8.3, "upper_mark_eV": -0.3}, "Ni 3d": {"electrons_per_atom": 8.9, "centre_eV": -2.36, "lower_mark_eV": -3.9, "upper_mark_eV": -0.9}, "Si 3p": {"electrons_per_atom": 3.1, "centre_eV": -3.68, "lower_mark_eV": -6.6, "upper_mark_eV": -1.0}}, "states_at_the_fermi_level_per_eV_per_atom": 0.6, "mean_states_per_eV_per_atom_in_ranges_from_the_fermi_level": {"−1.5 to 0 eV": 0.68, "−0.3 to 0 eV": 0.71, "0 to 0.3 eV": 0.48, "0 to 1.5 eV": 0.33}, "shares_at_the_fermi_level_percent": {"Ni 3d": 49, "Dy 5d": 22, "Si 3p": 21, "the rest": 8}, "states_at_the_fermi_level_per_eV_per_atom_of_its_element": {"Dy 5d": 0.66, "Ni 3d": 0.73, "Si 3p": 0.32}}, "structure": {"cell": {"a": 3.94, "c": 9.473}, "sites": [["Dy", "2a", 0, 0, 0], ["Ni", "4d", 0, 0.5, 0.25], ["Si", "4e", 0, 0, 0.3723]], "relaxed_in": "r²SCAN", "starting_structure": "a calculated one from the Materials Project"}, "ground_state": {"method": "r²SCAN", "program": "our DFT code", "energy_above_hull_meV_per_atom": 0, "magnetic_order_without_4f_moments": "none"}, "notes_on_the_results": {"notes": ["Within 1.5 eV of the Fermi level the density of states, per eV and atom and averaged over about 0.1 eV, is highest (0.98) at −0.40 eV. It stays above half of that from −0.78 to +0.13 eV. Within 1.5 eV of the Fermi level it is lowest (0.16) at the upper end of that range."]}, "run_times": {"this_property": ["Our DFT code, r²SCAN single point with density of states (5 atoms, 10×10×10 k-mesh, 18×18×18 k-mesh for the density of states): 31 s on 4 vCPUs (AMD EPYC)."]}}